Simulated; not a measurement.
{"formula": "Zr2RuAl3", "space_group": "P6_3/mmc", "property": "Bader charges", "method": {"name": "r²SCAN, with Bader's analysis of the density", "program": "our DFT code", "known_error": "In our tests on over 100 crystals, our DFT code's and VASP's mean charges of an element differed by 0.01 e in the median, and by about 0.3 e at most, in perchlorates, where our DFT code's match a calculation with all the electrons."}, "notes": ["A Bader charge is not an oxidation state: in a salt it's usually smaller, and in an alloy it also counts how the atoms share the space.", "Our own script averages the atoms' charges, and gives any maximum of the density on a bond between two like atoms of a non-metal or metalloid to those atoms.", "Electrons between the atoms, as in an electride, count as an atom's unless the density has a maximum there."], "caution": "The crystal's structure or ground state is in some doubt; see the notes after the results.", "structure": {"cell": {"a": 5.289, "c": 8.471}, "sites": [["Zr", "4f", "1/3", "2/3", 0.0565], ["Ru", "2a", 0, 0, 0], ["Al", "6h", 0.8341, 0.6682, 0.25]], "relaxed_in": "r²SCAN", "starting_structure": "a calculated one, made by putting other elements into a structure from the Materials Project or the Crystallography Open Database and relaxing it with the learned potential PET-OMat"}, "values": {"mean_charges_e": {"Zr": 1.22, "Ru": -3.84, "Al": 0.47}, "mean_basin_volumes_Å3": {"Zr": 16.1, "Ru": 31.4, "Al": 13.0}}, "ground_state": {"method": "r²SCAN", "program": "our DFT code", "energy_above_hull_meV_per_atom": 3, "magnetic_order": "ferromagnetic"}, "notes_on_the_results": {"notes": ["The remaining notes are on the crystal's structure and ground state.", "DFT often gives a metal weak moments that the real one lacks, so this one's may not be real."]}, "run_times": {"this_property": ["Our DFT code, r²SCAN single point with Bader charges (12 atoms, 600 k-points, spin-polarised): 28 s on 16 vCPUs (AMD EPYC)."]}}